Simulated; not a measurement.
{"formula": "Na2GdCl5", "space_group": "Pnma", "property": "lattice thermal conductivity", "of": {"temperature_K": 600}, "method": {"name": "the phonons' Boltzmann equation with three-phonon, four-phonon and isotope scattering but none by spins, and wave-like tunnelling between branches, on forces from r²SCAN", "program": "The DFT code, phono3py 4.13 and FourPhonon 1.3, with our own scripts for the force constants", "known_error": "In our tests near 300 K, some in PBEsol, crystals that were too anharmonic for this method or had imaginary modes came out at 0.3 to 4 times the measured value."}, "notes": ["The crystal is taken as perfectly ordered, and any mixing of its elements on one kind of site, as in a solid solution, would usually lower the conductivity, and greatly if their masses differ widely.", "The forces are those of the ferromagnetic state that was calculated, at 0 K. Heat that the spins carry is left out, and so is their scattering of phonons. That scattering would lower the lattice's part, above all where the spins are disordered. In our test at 300 K, MnF₂, MnO and MnTe, and NiO and Fe₂O₃ with a U, came out at 0.7 to 1.4 times their measured conductivities, but Cr₂O₃ at 3.4 times.", "An element's sites are numbered in the order in which the structure lists them.", "Wavevectors q are in the reciprocal axes of the conventional cell.", "The remaining notes are on the crystal's structure and ground state.", "The gap of a halide in r²SCAN is typically 25 to 35% too narrow, by our tests.", "r²SCAN can choose the wrong magnetic order, or give one to a crystal that really has none."], "caution": "Some of these results are doubtful; see the notes after them.", "structure": {"cell": {"a": 12.009, "b": 8.249, "c": 7.665}, "sites": [["Na", "8d", 0.1757, 0.003, 0.0235], ["Gd", "4c", 0.4936, 0.25, 0.0847], ["Cl", "4c", 0.2124, 0.25, 0.3181], ["Cl", "4c", 0.3196, 0.25, 0.8586], ["Cl", "4c", 0.4932, 0.25, 0.4439], ["Cl", "8d", 0.0893, 0.0454, 0.6631]], "relaxed_in": "r²SCAN", "starting_structure": "a calculated one from the Materials Project"}, "values": {"conductivity_W_per_m_K": null}, "ground_state": {"method": "r²SCAN", "program": "dft", "energy_above_hull_meV_per_atom": 8, "magnetic_order": "ferromagnetic", "kind_of_order_is_decided_in_this_method": false}, "notes_on_the_results": {"notes": ["The conductivity isn't settled, since in displacements as large as thermal motion's at 600 K the cubic forces are 31.5% of the harmonic ones, and we trust force constants of the lattice at rest only up to 30%. The fitted force constants give no imaginary phonon.", "Its phonons' widths are on average 58.9% of their frequencies, counting none as over 100%, where we trust this perturbation theory only up to 8%. Without four-phonon scattering, whose calculated rates are unsure once they are so high, the mean width would be 25.8%. The solution itself came to 0.32 W/(m K), as a mean over directions. That and the figures below may be far off, and count as no values. In our tests, crystals that were too anharmonic mostly came out at 0.4 to 0.9 times their measured conductivities, but CuI at 4 times. The force constants were fitted to the forces in 46 randomly displaced supercells, with Born charges found by perturbation theory with PBEsol, on the crystal as relaxed in that.", "By direction, the solution came to 0.31 W/(m K) along a, 0.33 along b and 0.32 along c.", "The heat capacity is 1.73 MJ/(m³ K). In displacements as large as classical thermal motion's, the cubic forces are 31% of the harmonic ones. The strongest bonds set that figure, which says little of a loosely held atom. Over all the modes, most of which carry little heat, the phonons' widths are on average 58.9% of their frequencies, and would be 25.8% without four-phonon scattering. Four-phonon collisions make 46% of the scattering of those that carry the heat.", "Half of the heat is carried by phonons below 40 cm⁻¹, and nine tenths below 243, in a spectrum that reaches 274. Half is carried by free paths of over 0.30 nm, in modes that hold 1.8% of the heat capacity. Half is carried by phonons that are faster than 1.3 km/s, and half by those that live longer than 0.24 ps. These medians follow whichever modes still carry the heat, so more scattering can raise them.", "By frequency, in steps of 50 cm⁻¹ from zero, the shares of the heat are 58, 10, 4, 6, 13 and 8%. By branch, counted from the lowest at each wavevector, the first 6 carry 10, 24, 9, 3, 4 and 3%, and the other 90 together 47%.", "These are the 8 modes with the largest shares of the heat on this mesh of 175 wavevectors, each with its number of equivalent wavevectors, its frequency, speed and lifetime, and their joint share: branch 3 at q = (1/5, 0, 0), ×2, 19 cm⁻¹, 3.4 km/s, 1.8 ps, 4.8%; branch 2 at q = (1/5, 0, 0), ×2, 11 cm⁻¹, 2.0 km/s, 4.5 ps, 4.0%; branch 2 at q = (0, 0, 1/7), ×2, 13 cm⁻¹, 2.0 km/s, 3.4 ps, 3.5%; branch 2 at q = (1/5, 0, 1/7), ×4, 15 cm⁻¹, 1.8 km/s, 1.9 ps, 2.7%; branch 2 at q = (1/5, 1/5, 1/7), ×8, 25 cm⁻¹, 2.0 km/s, 0.66 ps, 2.4%; branch 2 at q = (0, 1/5, 1/7), ×4, 21 cm⁻¹, 1.9 km/s, 1.0 ps, 2.0%; branch 1 at q = (0, 0, 1/7), ×2, 12 cm⁻¹, 1.9 km/s, 1.9 ps, 1.8%; branch 5 at q = (0, 1/5, 1/7), ×4, 37 cm⁻¹, 3.4 km/s, 0.26 ps, 1.7%. The modes nearest Γ also stand for the longer waves that the mesh misses, so their shares, and those of the lowest frequencies, depend on the mesh. The four-phonon rates are sampled at random, so the lifetime and share of a mode that is scattered mostly that way can be far off.", "It would be 15% higher without four-phonon scattering, the same with one isotope of each element, and the same by relaxation times, which treat every collision as resisting the flow. Tunnelling between modes gives 88% of it, or 0.28 W/(m K), which is left out of the shares of the heat above. In grains of 100 nm, whose walls scatter every phonon, it is 0.32 W/(m K), or 100% as much. That includes 0.28 W/(m K) of tunnelling, which was calculated again with the walls' scattering added to the modes' widths. Of the heat in those grains, tunnelling aside, half is carried below 41 cm⁻¹ and nine tenths below 243, and the lowest three branches carry 42%. With tunnelling, the conductivity within such a grain is 0.31 W/(m K) along a, 0.33 along b and 0.32 along c. Tunnelling isn't calculated again for the mean values without four-phonon scattering and with one isotope of each element, but is held at 0.28 W/(m K).", "By the fitted force constants, the lowest optical mode at Γ is 25 cm⁻¹, with 55% of its kinetic energy on Cl (27% on Cl2 and 24% on Cl4) and 43% on Na; and the lowest mode of the waves that double the cell, at q = (1/2, 0, 0), is 19 cm⁻¹, with 53% of its kinetic energy on Cl (24% on Cl4 and 15% on Cl2), 25% on Gd and 22% on Na. Under 40 cm⁻¹ the fit can be off by tens of cm⁻¹, and can hide a weak instability. A mode can be low because its atoms are heavy, so these shares needn't show which atom is held most loosely.", "At 600 K its phonons are strongly damped. Heat then also shifts their frequencies, which is left out, and can change the value by a third or more.", "A separate calculation of its harmonic spectrum, by frozen waves, found no imaginary mode at its own wavevectors.", "The remaining notes are on the crystal's structure and ground state.", "The magnetic order is undecided, since the lowest states are too close to rank with confidence."]}, "run_times": {"this_property": ["Drawing of randomly displaced supercells: 2 s on 4 vCPUs (Intel Xeon).", "r²SCAN single point, 50 runs (spin-polarised): from 23 s (96 atoms, 2 k-points) to 2.5 min (160 atoms, 2 k-points) on 16 vCPUs (Intel Xeon), summing to 53 min.", "PBEsol single point (32 atoms, 18 k-points, spin-polarised): 58 s on 4 vCPUs (Intel Xeon).", "PBEsol single point (32 atoms, 72 k-points, spin-polarised): 37 s on 16 vCPUs (Intel Xeon).", "PBEsol relaxation (32 atoms, 18 k-points, spin-polarised, 6 steps): 25 s on 16 vCPUs (Intel Xeon).", "PBEsol single point with band energies, 3 runs (32 atoms, 72 k-points, spin-polarised): from 58 s (bands at 28 k-points) to 88 s (bands at 37 k-points) on 16 vCPUs (Intel Xeon), summing to 3.7 min.", "PBEsol DFPT permittivity and Born charges with their ground state (32 atoms, 24 k-points, further k-points of its own for the field's response, spin-polarised): 3.5 min on 16 vCPUs (Intel Xeon).", "phono3py and FourPhonon, phonon Boltzmann transport with three-phonon scattering and randomly sampled four-phonon processes, after a fit of force constants to given forces (32 atoms, 175 three-phonon q-points): 8.9 min on 16 vCPUs (AMD EPYC).", "Together these used 19 vCPU-hours."]}}